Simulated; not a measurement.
{"formula": "Ge(SO3)2", "space_group": "P2_1/c", "property": "spin–orbit splittings at the band edges", "method": {"name": "r²SCAN with spin–orbit coupling", "program": "dft", "known_error": "In our tests on 11 semiconductors with no atom heavier than tellurium, r²SCAN's split-off energies were typically 5% under the measured ones (in Carrier and Wei, arXiv:cond-mat/0403409), while its gaps are usually too narrow, and its spin splittings have had only one test against measurement (Sakano et al., arXiv:1205.3005)."}, "notes": ["The bands, and so the gap, were made self-consistent with spin–orbit coupling, with no atom moved.", "The crystal has an inversion, which with time reversal keeps every level twofold, so no band's spins are split.", "Coordinates of k are in the reciprocal axes of the conventional cell.", "The remaining notes are on the crystal's structure and ground state.", "The gap in r²SCAN is typically 20 to 30% too narrow, by our tests."], "values": {"r²SCAN_gap_without_the_coupling_eV": 3.97, "r²SCAN_gap_with_the_coupling_eV": 3.97, "valence_top_at": "near k = (0, 0.25, 0)", "conduction_bottom_at": "Γ", "valence_spin_splitting_meV": 0, "valence_spin_splitting_coefficient_α_eV_Å": 0, "conduction_spin_splitting_meV": 0, "conduction_spin_splitting_coefficient_α_eV_Å": 0}, "structure": {"cell": {"a": 4.907, "b": 6.643, "c": 8.67, "beta": 123.88}, "sites": [["Ge", "2a", 0, 0, 0], ["S", "4e", 0.32, 0.1866, 0.8086], ["O", "4e", 0.206, 0.0934, 0.2457], ["O", "4e", 0.2771, 0.1717, 0.9733], ["O", "4e", 0.3035, 0.7152, 0.5857]], "relaxed_in": "r²SCAN", "starting_structure": "a guess, made by putting other elements into another crystal's structure, and relaxing or resizing it with learned potentials"}, "ground_state": {"method": "r²SCAN", "program": "dft", "energy_above_hull_meV_per_atom": 32, "magnetic_order": "none"}, "notes_on_the_results": {"notes": ["Without the coupling, neither edge is a threefold level that lies clear of the other bands, so no split-off energy is given."]}, "run_times": {"this_property": ["r²SCAN+SOC single point with band energies (18 atoms, 48 k-points, with a search for the band edges over many further k-points): 13 s on 16 vCPUs (AMD EPYC)."]}}